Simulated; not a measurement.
{"material": "amorphous Hf₅₄Al₂₃Si₂₃ oxynitride with 50% N", "nominal_atomic_percent": {"Al": 9.17, "Hf": 21.53, "N": 30.06, "O": 30.06, "Si": 9.17}, "how_its_cells_were_made": "The learned potential PET-MAD-S 1.6 cooled 6 melts of about 98 atoms (starting temperature 4200 to 4500 K) at 92 to 98 K/ps, with its pressure corrected to DFT's, to 45% of their starting temperature, and then to 300 K in a few ps. VASP, in r²SCAN+rVV10 without spin, then relaxed each glass's atoms and volume at 0 K. Springs kept the hot anions from pairing. So fast a quench leaves more disorder than a real glass has, and the composition may really crystallise or unmix.", "cell": "Number 4 of 6. One cell's values scatter about the glass's.", "atoms_in_the_cell": {"Al": 9, "Hf": 21, "N": 29, "O": 30, "Si": 9}, "structure": {"method": "A learned potential's quench, last relaxed in r²SCAN+rVV10 by our DFT code.", "cubic_cell_side_angstrom": 10.533, "positions_angstrom": {"Al": [[8.97, 2.22, 7.18], [8.13, 10.38, 7.63], [3.19, 8.49, 0.6], [2.92, 5.73, 6.82], [10.25, 1.3, 9.85], [9.35, 6.41, 1.7], [2.94, 1.09, 6.81], [8.65, 10.38, 4.69], [10.02, 10.49, 2.37]], "Hf": [[8.65, 7.25, 4.54], [4.0, 1.44, 0.92], [2.64, 8.6, 6.2], [4.88, 10.22, 8.66], [4.21, 3.37, 4.29], [4.11, 4.7, 1.26], [7.35, 0.8, 0.05], [6.92, 4.96, 6.06], [1.34, 5.13, 3.48], [6.68, 2.36, 2.84], [4.06, 7.23, 3.85], [4.28, 3.19, 8.75], [6.04, 8.26, 6.33], [9.66, 2.88, 1.92], [8.37, 6.99, 8.86], [10.35, 4.99, 7.43], [6.13, 7.96, 1.25], [5.22, 6.39, 8.95], [7.54, 4.33, 10.35], [5.0, 10.19, 3.45], [6.25, 1.57, 6.33]], "N": [[10.48, 6.95, 8.39], [5.55, 1.48, 4.43], [5.49, 4.48, 10.03], [3.1, 3.01, 10.4], [0.69, 9.17, 1.79], [1.47, 5.07, 5.95], [2.16, 2.87, 4.46], [0.26, 2.79, 0.32], [4.57, 9.03, 5.05], [8.75, 8.77, 8.02], [10.45, 3.08, 6.71], [4.75, 3.11, 2.27], [2.88, 10.05, 7.74], [2.1, 7.89, 4.12], [2.0, 4.76, 1.52], [1.77, 7.41, 0.07], [5.32, 6.19, 2.26], [4.61, 1.51, 7.52], [0.49, 9.44, 9.41], [8.45, 0.87, 6.12], [6.36, 10.17, 7.24], [7.67, 2.65, 1.01], [10.39, 6.75, 3.17], [6.54, 6.65, 4.76], [6.74, 6.45, 7.55], [3.18, 10.23, 10.41], [1.29, 4.86, 9.18], [8.6, 1.28, 8.86], [6.98, 4.19, 3.79]], "O": [[4.5, 7.43, 0.01], [7.05, 6.59, 10.36], [9.39, 0.52, 0.79], [7.83, 6.73, 2.58], [10.33, 3.96, 3.38], [1.24, 1.25, 8.94], [3.19, 0.81, 2.83], [9.5, 7.59, 0.36], [7.46, 3.18, 6.97], [4.11, 8.66, 2.16], [3.48, 5.2, 3.78], [0.56, 1.2, 3.06], [2.25, 0.39, 5.26], [4.84, 8.23, 8.02], [3.87, 6.84, 5.88], [4.0, 5.07, 8.01], [8.51, 0.87, 3.19], [2.55, 2.8, 7.06], [8.71, 4.85, 8.77], [0.64, 8.88, 6.57], [5.16, 3.93, 5.95], [5.45, 1.52, 9.88], [6.57, 9.09, 2.81], [8.98, 5.86, 5.95], [9.94, 9.26, 3.92], [2.42, 7.09, 7.89], [6.44, 9.49, 10.31], [7.84, 8.89, 5.29], [5.79, 0.75, 1.73], [9.02, 4.83, 1.13]], "Si": [[1.96, 10.36, 9.16], [1.55, 3.87, 0.05], [6.6, 5.76, 3.29], [10.42, 8.61, 7.97], [1.45, 6.54, 9.17], [0.42, 8.43, 0.3], [0.7, 8.25, 3.25], [1.43, 3.35, 6.0], [1.97, 1.27, 3.87]]}}, "density": {"method": "The volume that VASP's r²SCAN+rVV10 gave after the learned potential's quench.", "known_error": "It was 4% from the measured density (root mean square) in 45 oxide glasses and dense films.", "g_per_cm3": 7.29}, "thermal_conductivity": {"method": "Calculated by the harmonic theory of Allen and Feldman, in r²SCAN+rVV10 without spin, by our plane-wave PAW DFT code. That relaxed the cell's atoms again at its volume, to 0.003 eV/Å, and found its force constants by perturbation theory, at 500 eV and Γ. They were interpolated to 4×4×4 wavevectors, with the long-ranged forces of the Born charges. A mode's diffusivity sums its couplings to the others by the heat flux, and we gave that sum's delta function a Gaussian's standard deviation of 1.4 meV, which is four spacings of the lower half of the modes. The modes have Bose–Einstein statistics, and the structure is frozen at every temperature. Anharmonicity, the long free paths of sound waves, any electrons' heat and a film's interfaces are left out.", "known_error": "It usually reads low, and it failed its check on films. For about 55 bulk oxide glasses at room temperature, it gave a median 0.8 of the measured value, and 0.65 to 1.1 for eight in ten. About a quarter of those were measured as diffusivities, which we multiplied by our own heat capacities. For 19 oxide and nitride films the median was 0.8 too, but that range was 0.5 to 1.6, and it predicted the changes between one laboratory's films no better than assuming none. In–Zn and In–Ga–Zn oxides read 0.45 to 0.75, and no oxide of Hf or Zr could be checked. Other temperatures are nearly unchecked, and the cold values can be much lower still, as Si₃N₄'s was at 100 K.", "at_300_k_w_per_m_k": 0.787, "along_x_y_and_z_at_300_k_w_per_m_k": [0.722, 0.802, 0.837], "by_temperature_w_per_m_k": {"100 K": 0.347, "150 K": 0.5, "200 K": 0.623, "250 K": 0.717, "300 K": 0.787, "400 K": 0.88, "500 K": 0.934, "600 K": 0.967}}, "dielectric_response": {"method": "Perturbation theory in r²SCAN+rVV10 by our DFT code, on a shifted 2×2×2 mesh, with the ions' part from the harmonic modes at Γ. One soft mode can dominate that part in a cell.", "known_error": "These weren't themselves checked against measurements. In 356 oxide cells both constants were a median 2% above those of a method in VASP, whose static constant erred by about 25% against measured oxides. That one was 1.6 to 1.8 times too high for five of nine films with much La or Zr, and only 0.4 to 0.6 of the four highest measured constants, those of Nb₂O₅, SrTa₂O₆, LaLuO₃ and a bismuth borate.", "electronic_dielectric_constant": 4.84, "static_dielectric_constant": 19.6, "mean_born_charges_e": {"Al": 2.92, "Hf": 4.75, "N": -2.87, "O": -2.41, "Si": 3.27}}, "run_times": ["r²SCAN+rVV10 relaxation, perturbation theory with a field and Allen–Feldman sums in our DFT code (98 atoms): 626 s on 16 vCPUs (AMD EPYC)."]}